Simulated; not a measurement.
{"formula": "IrSi2", "space_group": "Cmce", "property": "Mössbauer parameters", "of": {"nucleus": "193Ir"}, "method": {"name": "r²SCAN", "program": "dft", "known_error": "These runs use's own PAW data, which differ from the ground state's."}, "notes": ["Spin–orbit coupling is left out, which can move the gradients at and beside Ir. In our tests it moved some heavy elements' by next to nothing, and Bi's in Bi₂Se₃ by over half."], "caution": "The crystal's structure or ground state is in some doubt; see the notes after the results.", "values": {"sites": {"Ir": {"isomer_shift_mm_per_s": 0.81, "quadrupole_splitting_mm_per_s": -0.72, "Vzz_1e21_V_per_m2": -4.6, "asymmetry": 0.31, "Vzz_axis": "along a (towards a neighbouring Ir)"}}}, "structure": {"cell": {"a": 11.135, "b": 5.632, "c": 5.621}, "sites": [["Ir", "8d", 0.1216, 0, 0], ["Si", "8e", 0.25, 0.2488, 0.25], ["Si", "8f", 0, 0.1473, 0.3528]], "relaxed_in": "r²SCAN", "starting_structure": "a guess, made by putting other elements into a known structure and scaling its cell"}, "ground_state": {"method": "r²SCAN", "program": "dft", "energy_above_hull_meV_per_atom": 73, "magnetic_order": "none"}, "notes_on_the_results": {"notes": ["The parameters are for atoms at rest. Velocities are for the γ ray of 73 keV. The splitting has the sign of eQVzz, for the ground level's tabulated quadrupole moment Q of +751 mb (Stone, IAEA, INDC(NDS)-0833, 2021).", "At Ir, a coarser mesh of k-points changes the quadrupole splitting by 0.07 mm/s.", "By Löwdin's projections in the DFT code, Ir's d orbitals hold 8.09 electrons, and dxy + dx²−y² − (dxz + dyz)/2 − dz² is +0.04, with z along the axis of Vzz. These counts move charge from anions to cations, so they compare only between sites with like neighbours, and to about 0.03 electron. A positive imbalance makes Vzz more positive, but uneven p orbitals, which aren't counted, often outweigh it.", "The isomer shift is against Ir metal, from the density at the nucleus by a straight line that is fitted to the measured shifts of 7 sites. So few sites make the known error itself unsure, and five of them are complex ions, which we calculated in salts of our own choice.", "The remaining notes are on the crystal's structure and ground state.", "Another structure of this formula, one from the Materials Project in space group Fm-3m, lies 16 meV per atom below the crystal."]}, "run_times": {"this_property": ["r²SCAN single point with electric field gradients (12 atoms, 1,024 k-points): 76 s on 4 vCPUs (Intel Xeon).", "r²SCAN single point with electric field gradients on a coarser k-mesh as a check (12 atoms, 560 k-points): 26 s on 4 vCPUs (Intel Xeon).", "r²SCAN single point (12 atoms, 560 k-points): 9 s on 16 vCPUs (AMD EPYC).", "Together these used 9.2 vCPU-minutes."]}}